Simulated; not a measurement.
{"formula": "BaTiSi3O9", "space_group": "P-6c2", "property": "the elastic constants, and the bulk, shear and Young's moduli, in a hybrid", "method": {"name": "small strains in a hybrid, starting from the crystal as relaxed in HSEsol", "program": "dft", "run_in": "HSEsol", "as_run": ["The DFT code strained the relaxed crystal in HSEsol. Its stresses are corrected for a coarse k-mesh by runs of r²SCAN."], "in_general": "The crystal is strained slightly along each independent direction, in the hybrid that relaxed it and its own magnetic order. Each cell's atoms are relaxed on a coarse k-mesh, and r²SCAN's change of stress on a fine one corrects for that, except in a magnetic or correlated insulator, or where a strain nearly closes r²SCAN's gap. The moduli are Hill's means at 0 K. The DFT code relaxes the crystal and each strained cell's atoms, and gives the stresses. Our own scripts combine them and fit the constants."}, "notes": ["The DFT code strained the relaxed crystal in HSEsol. Its stresses are corrected for a coarse k-mesh by runs of r²SCAN."], "values": {"bulk_modulus_in_GPa": 125, "shear_modulus_in_GPa": 64, "Young's_modulus_in_GPa": 164}, "structure": {"cell": {"a": 6.595, "c": 9.741}, "sites": [["Ba", "2a", 0, 0, 0], ["Ti", "2c", "1/3", "2/3", 0], ["Si", "6k", 0.4471, 0.0433, 0.25], ["O", "6k", 0.4114, 0.2721, 0.25], ["O", "12l", 0.0982, 0.4206, 0.1127]], "relaxed_in": "HSEsol", "starting_structure": "a measured one from the Crystallography Open Database"}, "notes_on_the_results": {"notes": ["Elastic constants in GPa (atoms relaxed under strains of about 1%, x along a and y in the plane of a and b): C₁₁ = 202, C₁₂ = 71.6, C₁₃ = 88.0, C₃₃ = 235, C₄₄ = 61.8.", "A polycrystal, by Hill's mean: bulk modulus 125 GPa, shear modulus 63.8 GPa, Young's modulus 164 GPa, Poisson's ratio 0.28.", "Held at HSEsol's lattice and not its own, and with its atoms relaxed, r²SCAN gives a bulk modulus of 134 GPa and a shear modulus of 61.7 GPa."]}, "run_times": {"this_calculation": ["r²SCAN relaxation in a fixed cell for the elastic constants, 5 runs (28 atoms, 75 k-points): from 13 s (4 steps) to 33 s (6 steps) on 16 vCPUs, summing to 1.9 min.", "HSEsol relaxation in a fixed cell for the elastic constants, 4 runs (28 atoms, 18 k-points): from 74 s (3 steps) to 4.7 min (6 steps) on 16 vCPUs (AMD EPYC), summing to 12 min.", "r²SCAN single point for the elastic constants, 6 runs (28 atoms): from 9 s (18 k-points) to 13 s (75 k-points) on 4 vCPUs (AMD EPYC), summing to 68 s.", "r²SCAN single point for the elastic constants, 2 runs (28 atoms, 75 k-points): 10 s each on 16 vCPUs (AMD EPYC).", "Together these used 3.9 vCPU-hours."]}}